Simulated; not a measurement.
{"formula": "CuH4C5O4", "space_group": "P4_12_12", "property": "a calculation that gave no result", "of": {"calculation": "magnetocrystalline anisotropy", "settings": {"functional": "r2SCAN", "self-consistent": true}}, "method": {"name": "magnetocrystalline anisotropy, for the crystal as relaxed in r²SCAN+rVV10", "program": "dft"}, "notes": ["The remaining notes are on the crystal's structure and ground state.", "r²SCAN binds monovalent Cu in oxides too weakly against divalent Cu and the metal, by about 0.1 eV for each Cu atom in our test against measurement. So it makes Cu₂O unstable against CuO and Cu, though the real one is stable.", "Without a U, the gap in r²SCAN+rVV10 of a compound with moments on an open d shell can be several times too narrow.", "r²SCAN+rVV10 can choose the wrong magnetic order, or give one to a crystal that really has none."], "caution": "The crystal's structure or ground state is in some doubt; see the notes after the results.", "structure": {"cell": {"a": 6.601, "c": 11.886}, "sites": [["Cu", "4a", 0.2294, 0.2294, 0], ["H", "8b", 0.039, 0.6273, 0.7532], ["H", "8b", 0.1534, 0.7387, 0.6262], ["C", "4a", 0.8749, 0.8749, 0], ["C", "8b", 0.0365, 0.8713, 0.0866], ["C", "8b", 0.1654, 0.7052, 0.7151], ["O", "8b", 0.0244, 0.8023, 0.4235], ["O", "8b", 0.0148, 0.7529, 0.1688]], "relaxed_in": "r²SCAN+rVV10", "starting_structure": "a measured one from the Crystallography Open Database"}, "ground_state": {"method": "r²SCAN+rVV10", "program": "dft", "energy_above_hull_meV_per_atom": 207, "magnetic_order": "antiferromagnetic"}, "notes_on_the_results": {"notes": ["The anisotropy is not settled, since in a self-consistent run the spins cant by 37°, so that the order is no longer collinear. The finest k-mesh has 18 points, with a smearing of 0.05 eV.", "The remaining notes are on the crystal's structure and ground state.", "Its volume ends 6% smaller than in the measured structure from which it began."]}, "run_times": {"this_calculation": ["r²SCAN single point with force-theorem magnetic anisotropy, stopped by an error (56 atoms, 18 k-points, spin-polarised): 2.0 min on 16 vCPUs (AMD EPYC).", "r²SCAN single point (56 atoms, 18 k-points, spin-polarised): 44 s on 16 vCPUs (AMD EPYC).", "pymatgen, Ewald sums of magnetic dipoles: 1 s on 4 vCPUs (AMD EPYC).", "r²SCAN+SOC single point, 4 runs (56 atoms, 18 k-points): 2.3 to 52 min each on 16 vCPUs (AMD EPYC), summing to 60 min.", "Together these used 17 vCPU-hours."]}}